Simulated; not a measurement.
{"formula": "PuIr2Si2", "space_group": "P4/nmm", "property": "orbital make-up of the electronic states", "method": {"name": "r²SCAN, with Löwdin's projections of the states", "program": "our DFT code", "known_error": "In our tests on 61 crystals, our DFT code and VASP agreed within 0.05 eV on a centre and 1 point on a share nine times in ten, but another choice of orbitals often changes a share by 10 to 60% of itself, and typically moves a centre by 0.1 eV, or by 0.3 for an early metal's d and 0.7 for a metal's p."}, "notes": ["Our DFT code projects the states on free atoms' orbitals, made orthogonal by Löwdin's method, and our own script averages over energy, so counts and shares are approximate.", "A shell's centre is the mean energy of the middle 80% of its filled states, over all its element's atoms, and its marks are the means around their 10% and 90% points. Its count includes its share of the bonds, so a formally empty shell has one too.", "Energies are from the Fermi level, and states are counted down to −12 eV, or −17 for Pu 6d and Si 3p. A shell may have gaps between its marks, so its centre is a mean and needn't be a level. Weight in a distant band can pull a mark far out, and the centre too.", "In reality the 5f states of Pu are much changed by spin–orbit coupling and by correlation, which are left out, so their figures are only a rough guide.", "Densities of states are of both spins, and are converged to about 5%, except beside narrow peaks and in dips. Those at the Fermi level are averaged over about 0.1 eV, so beside a steep edge they take in its tail.", "The rest of the states lies in shells that aren't named, such as most elements' outer s, or in no orbital, as between the atoms. Most metals' empty p shells aren't projected on, so their neighbours' counts and shares take in part of that weight.", "The d shell of Pu is wide enough to take in part of the neighbours' states, so its weight in the filled states and at the Fermi level can be too high.", "These states are calculated without spin–orbit coupling, which would split Ir 5d.", "The remaining notes are on the crystal's structure and ground state.", "A real form can lie above another if it is made at high pressure or temperature. DFT can also misrank two forms, as r²SCAN puts rutile above anatase, and hcp Co above bcc.", "A partly filled 5f shell has several states in r²SCAN, and a calculation can end in one that is up to 0.1 eV per atom above the lowest, with another gap and another ranking of the magnetic orders. In our tests, r²SCAN's volumes for metals with moments on plutonium ran from 6% too small to 10% too large.", "The ground state's moments on plutonium are the spins alone, without the orbital moments that spin–orbit coupling brings. The real moments on plutonium, and their order, may be quite different, and in many such metals they vanish.", "DFT can miss strong correlation in the 5f bands of plutonium, so the real states at the Fermi level may be quite different.", "r²SCAN can give a metal moments that are too large, or that the real one lacks, and can choose the wrong order."], "caution": "The crystal's structure or ground state is in some doubt; see the notes after the results.", "structure": {"origin_choice": 2, "cell": {"a": 4.139, "c": 9.815}, "sites": [["Pu", "2c", 0.25, 0.25, 0.2558], ["Ir", "2a", 0.75, 0.25, 0], ["Ir", "2c", 0.25, 0.25, 0.627], ["Si", "2b", 0.75, 0.25, 0.5], ["Si", "2c", 0.25, 0.25, 0.8701]], "relaxed_in": "r²SCAN", "starting_structure": "a calculated one from the Materials Project"}, "values": {"filled_shells": {"Pu 6d": {"electrons_per_atom": 2.6, "centre_eV": -3.7, "lower_mark_eV": -9.3, "upper_mark_eV": -0.4}, "Pu 5f": {"electrons_per_atom": 5.3, "centre_eV": -1.25, "lower_mark_eV": -2.4, "upper_mark_eV": -0.3}, "Ir 5d": {"electrons_per_atom": 8.0, "centre_eV": -3.52, "lower_mark_eV": -6.0, "upper_mark_eV": -1.5}, "Si 3p": {"electrons_per_atom": 2.6, "centre_eV": -4.24, "lower_mark_eV": -7.1, "upper_mark_eV": -0.8}}, "states_at_the_fermi_level_per_eV_per_atom": 0.78, "mean_states_per_eV_per_atom_in_ranges_from_the_fermi_level": {"−1.5 to 0 eV": 0.96, "−0.3 to 0 eV": 0.8, "0 to 0.3 eV": 0.95, "0 to 1.5 eV": 0.66}, "shares_at_the_fermi_level_percent": {"Pu 5f": 54, "Ir 5d": 15, "Pu 6d": 13, "Si 3p": 13, "the rest": 5}, "states_at_the_fermi_level_per_eV_per_atom_of_its_element": {"Pu 6d": 0.52, "Pu 5f": 2.12, "Ir 5d": 0.3, "Si 3p": 0.25}}, "ground_state": {"method": "r²SCAN", "program": "our DFT code", "energy_above_hull_meV_per_atom": 34, "magnetic_order": "antiferromagnetic"}, "notes_on_the_results": {"notes": ["Within 1.5 eV of the Fermi level the density of states, per eV and atom and averaged over about 0.1 eV, is highest (1.57) at −1.35 eV. It stays above half of that from −1.73 to −0.93 eV. Within 1.5 eV of the Fermi level it is lowest (0.42) at the upper end of that range.", "The remaining notes are on the crystal's structure and ground state.", "The crystal lies 34 meV per atom above another structure of this formula, one built by analogy with a form of UIr₂Si₂, in space group I4/mmm.", "In its magnetic order, a distortion strains the crystal by up to 0.3% and shifts atoms by up to 0.02 Å, which is averaged out in the structure that is given."]}, "run_times": {"this_property": ["Our DFT code, r²SCAN single point with density of states (20 atoms, 180 k-points, 896-point k-mesh for the density of states, spin-polarised): 1.8 min on 16 vCPUs (AMD EPYC)."]}}